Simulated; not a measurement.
{"material": "amorphous Zn₀.₇La₀.₃O₀.₈₄N₀.₂₁ on 4H-SiC", "family": "amorphous insulators on GaN and silicon carbide", "design": {"channel": "4H-SiC", "host": "Zn", "guest": "La", "share": 0.3, "nitrogen": 0.2}, "what": "one periodic stack of amorphous Zn₀.₇La₀.₃O₀.₈₄N₀.₂₁ and 4H-SiC(0001), with two interfaces", "formula": "La17Zn40C120H24N15O55Si120", "method": "Quenched from the melt with the learned potential PET-MAD, and partly relaxed in r²SCAN with the channel's inner planes held. The barriers use this stack's line-up, HSE06 edges for the channel, and dielectric-dependent PBE0 edges for the vibrating glass. The channel is two mirrored halves, whose backs are capped with hydrogen and face each other across a gap.", "check_against_measurements": {"summary": "Barriers for holes were compared with 18 photoemission values from three groups, mostly of simple oxides on GaN. A change of insulator within one group's values was 0.63 eV off, against 1.03 eV for predicting no change, but among the metal oxides alone it was hardly better than predicting no change. Barriers for electrons failed the same check (1.6 eV off, no better than no change), and oxynitrides, the interface's own dipole and the other properties are unchecked.", "properties": {"barrier for holes": {"bar": "missed, with an error in a change of 0.63 eV, where 0.5 was allowed and predicting no change gives 1.03", "least_change_taken_as_resolved": "0.65 eV"}}, "failed": {"barrier for electrons": "an error in a change of 1.63 eV, against a bar of 0.50 and 1.60 for predicting no change"}}, "known_limit": "Against 12 measured cases on GaN and SiC, ten of this method's conduction edges were within about 0.8 eV, as often high as low. MgO's was about 3 eV too low, and that of an oxide of Al and Ti 1.5 eV too high. So a change in the barrier for electrons between insulators was no better than predicting none.", "caveats": ["By our own rule, a cell is partly crystallised if its cations' strongest Bragg peak is over half a perfect crystal's. Glassy ones have 0.15 to 0.4 of it, and some lie between.", "The hybrid's gaps of these glasses can miss those of real films by about 2 eV either way. Silica's is 9.9 eV against a measured 8.9 (Afanas'ev and Stesmans, 2000), and MgO's barriers on GaN are 2.3 eV for holes and 0.1 for electrons, against a measured 1.2 and 2.8 (Supardan and colleagues, 2019)."], "quench_ps": 14.4, "partly_crystallised": false, "strongest_bragg_peak_of_the_cations": 0.28, "barriers_ev": {"electrons": -0.375, "holes": 0.264}, "r2scan_gap_at_one_k_point_ev": 0.059, "largest_force_left_ev_angstrom": 0.078, "structure_from_learned_potential": {"lattice_angstrom": [[9.228, 5.328, 0.0], [-9.228, 5.328, 0.0], [0.0, 0.0, 47.498]], "sites_fractional": [["Si", 0.9974, 0.5001, 0.5789], ["Si", 0.1681, 0.8335, 0.5762], ["Si", 0.9992, 0.0001, 0.5754], ["Si", 0.167, 0.3298, 0.5773], ["Si", 0.3349, 0.6703, 0.5793], ["Si", 0.3341, 0.1649, 0.5752], ["Si", 0.4987, 0.5032, 0.5766], ["Si", 0.667, 0.8377, 0.5767], ["Si", 0.5021, 0.003, 0.5779], ["Si", 0.6639, 0.335, 0.5756], ["Si", 0.8328, 0.6673, 0.58], ["Si", 0.8305, 0.1702, 0.5779], ["C", 0.1664, 0.6659, 0.5643], ["C", 0.3349, 0.9993, 0.5632], ["C", 0.1673, 0.1649, 0.5628], ["C", 0.3325, 0.502, 0.5642], ["C", 0.4999, 0.8356, 0.5641], ["C", 0.4978, 0.3358, 0.563], ["C", 0.6679, 0.6692, 0.5645], ["C", 0.8331, 0.0032, 0.5634], ["C", 0.665, 0.1684, 0.5633], ["C", 0.8326, 0.5025, 0.5643], ["C", 0.9987, 0.8315, 0.5641], ["C", 0.0001, 0.3344, 0.5642], ["Si", 0.1666, 0.6659, 0.5246], ["Si", 0.3338, 0.9995, 0.5238], ["Si", 0.1667, 0.1665, 0.5236], ["Si", 0.3329, 0.5007, 0.5244], ["Si", 0.4995, 0.8335, 0.5244], ["Si", 0.4995, 0.334, 0.5236], ["Si", 0.6673, 0.6671, 0.5245], ["Si", 0.8331, 0.0009, 0.524], ["Si", 0.6665, 0.1667, 0.524], ["Si", 0.8338, 0.5011, 0.5245], ["Si", 0.9992, 0.8321, 0.5242], ["Si", 1.0, 0.3338, 0.5246], ["C", 0.1667, 0.5, 0.5108], ["C", 0.3333, 0.8333, 0.5108], ["C", 0.1667, 1.0, 0.5108], ["C", 0.3333, 0.3333, 0.5108], ["C", 0.5, 0.6667, 0.5108], ["C", 0.5, 0.1667, 0.5108], ["C", 0.6667, 0.5, 0.5108], ["C", 0.8333, 0.8333, 0.5108], ["C", 0.6667, 1.0, 0.5108], ["C", 0.8333, 0.3333, 0.5108], ["C", 0.0, 0.6667, 0.5108], ["C", 0.0, 0.1667, 0.5108], ["Si", 0.1667, 0.5, 0.4709], ["Si", 0.3333, 0.8333, 0.4709], ["Si", 0.1667, 1.0, 0.4709], ["Si", 0.3333, 0.3333, 0.4709], ["Si", 0.5, 0.6667, 0.4709], ["Si", 0.5, 0.1667, 0.4709], ["Si", 0.6667, 0.5, 0.4709], ["Si", 0.8333, 0.8333, 0.4709], ["Si", 0.6667, 1.0, 0.4709], ["Si", 0.8333, 0.3333, 0.4709], ["Si", 0.0, 0.6667, 0.4709], ["Si", 0.0, 0.1667, 0.4709], ["C", 0.1667, 0.6667, 0.4577], ["C", 0.3333, 0.0, 0.4577], ["C", 0.1667, 0.1667, 0.4577], ["C", 0.3333, 0.5, 0.4577], ["C", 0.5, 0.8333, 0.4577], ["C", 0.5, 0.3333, 0.4577], ["C", 0.6667, 0.6667, 0.4577], ["C", 0.8333, 0.0, 0.4577], ["C", 0.6667, 0.1667, 0.4577], ["C", 0.8333, 0.5, 0.4577], ["C", 0.0, 0.8333, 0.4577], ["C", 0.0, 0.3333, 0.4577], ["Si", 0.1667, 0.6667, 0.4179], ["Si", 0.3333, 0.0, 0.4179], ["Si", 0.1667, 0.1667, 0.4179], ["Si", 0.3333, 0.5, 0.4179], ["Si", 0.5, 0.8333, 0.4179], ["Si", 0.5, 0.3333, 0.4179], ["Si", 0.6667, 0.6667, 0.4179], ["Si", 0.8333, 0.0, 0.4179], ["Si", 0.6667, 0.1667, 0.4179], ["Si", 0.8333, 0.5, 0.4179], ["Si", 0.0, 0.8333, 0.4179], ["Si", 0.0, 0.3333, 0.4179], ["C", 1.0, 0.5, 0.4048], ["C", 0.1667, 0.8333, 0.4048], ["C", 0.0, 0.0, 0.4048], ["C", 0.1667, 0.3333, 0.4048], ["C", 0.3333, 0.6667, 0.4048], ["C", 0.3333, 0.1667, 0.4048], ["C", 0.5, 0.5, 0.4048], ["C", 0.6667, 0.8333, 0.4048], ["C", 0.5, 1.0, 0.4048], ["C", 0.6667, 0.3333, 0.4048], ["C", 0.8333, 0.6667, 0.4048], ["C", 0.8333, 0.1667, 0.4048], ["Si", 1.0, 0.5, 0.3649], ["Si", 0.1667, 0.8333, 0.3649], ["Si", 0.0, 0.0, 0.3649], ["Si", 0.1667, 0.3333, 0.3649], ["Si", 0.3333, 0.6667, 0.3649], ["Si", 0.3333, 0.1667, 0.3649], ["Si", 0.5, 0.5, 0.3649], ["Si", 0.6667, 0.8333, 0.3649], ["Si", 0.5, 1.0, 0.3649], ["Si", 0.6667, 0.3333, 0.3649], ["Si", 0.8333, 0.6667, 0.3649], ["Si", 0.8333, 0.1667, 0.3649], ["C", 0.1667, 0.6667, 0.3516], ["C", 0.3333, 0.0, 0.3516], ["C", 0.1667, 0.1667, 0.3516], ["C", 0.3333, 0.5, 0.3516], ["C", 0.5, 0.8333, 0.3516], ["C", 0.5, 0.3333, 0.3516], ["C", 0.6667, 0.6667, 0.3516], ["C", 0.8333, 0.0, 0.3516], ["C", 0.6667, 0.1667, 0.3516], ["C", 0.8333, 0.5, 0.3516], ["C", 0.0, 0.8333, 0.3516], ["C", 0.0, 0.3333, 0.3516], ["H", 0.1667, 0.6667, 0.3291], ["H", 0.3333, 0.0, 0.3291], ["H", 0.1667, 0.1667, 0.3291], ["H", 0.3333, 0.5, 0.3291], ["H", 0.5, 0.8333, 0.3291], ["H", 0.5, 0.3333, 0.3291], ["H", 0.6667, 0.6667, 0.3291], ["H", 0.8333, 0.0, 0.3291], ["H", 0.6667, 0.1667, 0.3291], ["H", 0.8333, 0.5, 0.3291], ["H", 0.0, 0.8333, 0.3291], ["H", 0.0, 0.3333, 0.3291], ["Si", 0.0036, 0.5019, 0.9998], ["Si", 0.1729, 0.8404, 0.9989], ["Si", 0.0014, 0.0054, 0.0008], ["Si", 0.1645, 0.3353, 0.9996], ["Si", 0.3412, 0.6723, 0.9994], ["Si", 0.3343, 0.1699, 0.0007], ["Si", 0.4957, 0.4967, 0.9984], ["Si", 0.6721, 0.8348, 0.9989], ["Si", 0.5027, 0.0074, 0.9996], ["Si", 0.6683, 0.3384, 0.9991], ["Si", 0.8392, 0.6718, 0.9995], ["Si", 0.8305, 0.1676, 0.9974], ["C", 0.172, 0.6714, 0.0126], ["C", 0.3357, 0.0035, 0.0137], ["C", 0.1684, 0.1709, 0.0138], ["C", 0.334, 0.503, 0.0129], ["C", 0.5055, 0.8388, 0.0125], ["C", 0.5012, 0.3358, 0.0134], ["C", 0.6674, 0.6656, 0.0121], ["C", 0.8331, 0.0019, 0.0132], ["C", 0.6673, 0.1711, 0.013], ["C", 0.8368, 0.5043, 0.0129], ["C", 0.0041, 0.8375, 0.0131], ["C", 0.9979, 0.3339, 0.0136], ["Si", 0.1677, 0.6674, 0.0525], ["Si", 0.3337, 0.0004, 0.053], ["Si", 0.1668, 0.1679, 0.0531], ["Si", 0.3329, 0.5001, 0.0526], ["Si", 0.5012, 0.8344, 0.0525], ["Si", 0.5004, 0.3339, 0.0528], ["Si", 0.6666, 0.6662, 0.0523], ["Si", 0.8329, 0.0005, 0.0526], ["Si", 0.6671, 0.1677, 0.0525], ["Si", 0.8338, 0.5005, 0.0526], ["Si", 0.0008, 0.8338, 0.0528], ["Si", 0.9997, 0.333, 0.0527], ["C", 0.1667, 0.5, 0.0661], ["C", 0.3333, 0.8333, 0.0661], ["C", 0.1667, 1.0, 0.0661], ["C", 0.3333, 0.3333, 0.0661], ["C", 0.5, 0.6667, 0.0661], ["C", 0.5, 0.1667, 0.0661], ["C", 0.6667, 0.5, 0.0661], ["C", 0.8333, 0.8333, 0.0661], ["C", 0.6667, 1.0, 0.0661], ["C", 0.8333, 0.3333, 0.0661], ["C", 0.0, 0.6667, 0.0661], ["C", 0.0, 0.1667, 0.0661], ["Si", 0.1667, 0.5, 0.106], ["Si", 0.3333, 0.8333, 0.106], ["Si", 0.1667, 1.0, 0.106], ["Si", 0.3333, 0.3333, 0.106], ["Si", 0.5, 0.6667, 0.106], ["Si", 0.5, 0.1667, 0.106], ["Si", 0.6667, 0.5, 0.106], ["Si", 0.8333, 0.8333, 0.106], ["Si", 0.6667, 1.0, 0.106], ["Si", 0.8333, 0.3333, 0.106], ["Si", 0.0, 0.6667, 0.106], ["Si", 0.0, 0.1667, 0.106], ["C", 0.1667, 0.6667, 0.1193], ["C", 0.3333, 0.0, 0.1193], ["C", 0.1667, 0.1667, 0.1193], ["C", 0.3333, 0.5, 0.1193], ["C", 0.5, 0.8333, 0.1193], ["C", 0.5, 0.3333, 0.1193], ["C", 0.6667, 0.6667, 0.1193], ["C", 0.8333, 0.0, 0.1193], ["C", 0.6667, 0.1667, 0.1193], ["C", 0.8333, 0.5, 0.1193], ["C", 0.0, 0.8333, 0.1193], ["C", 0.0, 0.3333, 0.1193], ["Si", 0.1667, 0.6667, 0.159], ["Si", 0.3333, 0.0, 0.159], ["Si", 0.1667, 0.1667, 0.159], ["Si", 0.3333, 0.5, 0.159], ["Si", 0.5, 0.8333, 0.159], ["Si", 0.5, 0.3333, 0.159], ["Si", 0.6667, 0.6667, 0.159], ["Si", 0.8333, 0.0, 0.159], ["Si", 0.6667, 0.1667, 0.159], ["Si", 0.8333, 0.5, 0.159], ["Si", 0.0, 0.8333, 0.159], ["Si", 0.0, 0.3333, 0.159], ["C", 1.0, 0.5, 0.1722], ["C", 0.1667, 0.8333, 0.1722], ["C", 0.0, 0.0, 0.1722], ["C", 0.1667, 0.3333, 0.1722], ["C", 0.3333, 0.6667, 0.1722], ["C", 0.3333, 0.1667, 0.1722], ["C", 0.5, 0.5, 0.1722], ["C", 0.6667, 0.8333, 0.1722], ["C", 0.5, 1.0, 0.1722], ["C", 0.6667, 0.3333, 0.1722], ["C", 0.8333, 0.6667, 0.1722], ["C", 0.8333, 0.1667, 0.1722], ["Si", 1.0, 0.5, 0.212], ["Si", 0.1667, 0.8333, 0.212], ["Si", 0.0, 0.0, 0.212], ["Si", 0.1667, 0.3333, 0.212], ["Si", 0.3333, 0.6667, 0.212], ["Si", 0.3333, 0.1667, 0.212], ["Si", 0.5, 0.5, 0.212], ["Si", 0.6667, 0.8333, 0.212], ["Si", 0.5, 1.0, 0.212], ["Si", 0.6667, 0.3333, 0.212], ["Si", 0.8333, 0.6667, 0.212], ["Si", 0.8333, 0.1667, 0.212], ["C", 0.1667, 0.6667, 0.2253], ["C", 0.3333, 0.0, 0.2253], ["C", 0.1667, 0.1667, 0.2253], ["C", 0.3333, 0.5, 0.2253], ["C", 0.5, 0.8333, 0.2253], ["C", 0.5, 0.3333, 0.2253], ["C", 0.6667, 0.6667, 0.2253], ["C", 0.8333, 0.0, 0.2253], ["C", 0.6667, 0.1667, 0.2253], ["C", 0.8333, 0.5, 0.2253], ["C", 0.0, 0.8333, 0.2253], ["C", 0.0, 0.3333, 0.2253], ["H", 0.1667, 0.6667, 0.2478], ["H", 0.3333, 0.0, 0.2478], ["H", 0.1667, 0.1667, 0.2478], ["H", 0.3333, 0.5, 0.2478], ["H", 0.5, 0.8333, 0.2478], ["H", 0.5, 0.3333, 0.2478], ["H", 0.6667, 0.6667, 0.2478], ["H", 0.8333, 0.0, 0.2478], ["H", 0.6667, 0.1667, 0.2478], ["H", 0.8333, 0.5, 0.2478], ["H", 0.0, 0.8333, 0.2478], ["H", 0.0, 0.3333, 0.2478], ["Zn", 0.6139, 0.4274, 0.7986], ["O", 0.6355, 0.3204, 0.7662], ["O", 0.6499, 0.335, 0.6097], ["Zn", 0.3666, 0.111, 0.823], ["O", 0.4019, 0.0399, 0.7878], ["O", 0.418, 0.4078, 0.7872], ["Zn", 0.0081, 0.3325, 0.6269], ["O", 0.5047, 0.0096, 0.6126], ["O", 0.807, 0.5711, 0.8127], ["Zn", 0.8392, 0.0173, 0.6293], ["O", 0.0652, 0.2741, 0.919], ["O", 0.9234, 0.1095, 0.8651], ["Zn", 0.5397, 0.7953, 0.7489], ["Zn", 0.0048, 0.838, 0.6319], ["Zn", 0.6923, 0.2036, 0.6367], ["Zn", 0.3318, 0.0157, 0.9426], ["O", 0.0076, 0.7211, 0.8653], ["N", 0.8309, 0.67, 0.6173], ["N", 0.7163, 0.3433, 0.6665], ["La", 0.6535, 0.2026, 0.9242], ["La", 0.6638, 0.9248, 0.8655], ["Zn", 0.028, 0.8366, 0.7261], ["Zn", 0.3355, 0.9969, 0.6349], ["O", 0.623, 0.522, 0.7148], ["O", 0.1726, 0.1106, 0.816], ["O", 0.6716, 0.3533, 0.9651], ["Zn", 0.6655, 0.6795, 0.6324], ["O", 0.2207, 0.4337, 0.8266], ["O", 0.1734, 0.8382, 0.611], ["O", 0.4755, 0.4826, 0.9646], ["O", 0.127, 0.7301, 0.7946], ["O", 0.1979, 0.4415, 0.6675], ["N", 0.9887, 0.498, 0.615], ["La", 0.7654, 0.4211, 0.7244], ["O", 0.4404, 0.178, 0.7145], ["O", 0.0138, 0.4563, 0.7192], ["N", 0.3391, 0.6766, 0.6154], ["Zn", 0.5216, 0.8566, 0.9466], ["O", 0.3842, 0.7879, 0.8793], ["La", 0.8666, 0.0209, 0.9284], ["Zn", 0.4226, 0.9974, 0.8801], ["N", 0.7132, 0.8008, 0.7676], ["Zn", 0.0925, 0.5218, 0.6829], ["N", 0.1836, 0.8469, 0.9623], ["N", 0.8286, 0.1684, 0.9621], ["O", 0.4111, 0.9287, 0.6667], ["O", 0.2989, 0.9319, 0.8444], ["La", 0.2753, 0.2673, 0.9284], ["O", 0.6937, 0.9864, 0.8157], ["Zn", 0.936, 0.5106, 0.8887], ["La", 0.9556, 0.805, 0.7908], ["La", 0.4034, 0.5034, 0.6989], ["N", 0.4022, 0.1257, 0.9074], ["Zn", 0.6163, 0.7806, 0.8042], ["N", 0.1695, 0.3152, 0.6129], ["O", 0.6274, 0.9691, 0.9155], ["Zn", 0.8579, 0.5065, 0.9454], ["Zn", 0.4384, 0.9938, 0.7084], ["O", 0.3563, 0.6863, 0.9644], ["O", 0.9977, 0.9979, 0.6099], ["N", 0.7745, 0.4827, 0.9082], ["Zn", 0.0466, 0.3013, 0.8787], ["Zn", 0.3134, 0.3143, 0.8255], ["O", 0.2374, 0.2621, 0.872], ["Zn", 0.7342, 0.6929, 0.7364], ["La", 0.6513, 0.6119, 0.9302], ["O", 0.9034, 0.0473, 0.6664], ["Zn", 0.19, 0.7312, 0.8688], ["La", 0.3402, 0.193, 0.7581], ["Zn", 0.5251, 0.2758, 0.6806], ["La", 0.0152, 0.5067, 0.8185], ["Zn", 0.7559, 0.86, 0.6836], ["O", 0.8526, 0.6806, 0.9646], ["O", 0.4107, 0.7415, 0.7888], ["O", 0.8875, 0.8728, 0.8325], ["O", 0.3741, 0.6557, 0.7277], ["O", 0.6737, 0.8265, 0.9643], ["N", 0.5139, 0.3083, 0.8377], ["Zn", 0.0647, 0.3281, 0.7441], ["Zn", 0.1771, 0.6722, 0.9522], ["O", 0.3737, 0.3058, 0.6632], ["O", 0.3416, 0.1594, 0.6098], ["O", 0.1218, 0.4648, 0.7757], ["O", 0.9188, 0.6505, 0.7459], ["O", 0.9015, 0.16, 0.7627], ["Zn", 0.8216, 0.493, 0.6359], ["Zn", 0.1799, 0.1603, 0.6312], ["Zn", 0.3271, 0.8499, 0.8072], ["O", 0.3312, 0.1677, 0.9668], ["O", 0.2116, 0.8583, 0.7141], ["O", 0.2144, 0.297, 0.726], ["La", 0.0874, 0.9893, 0.8656], ["N", 0.8226, 0.172, 0.6137], ["Zn", 0.0268, 0.3294, 0.9549], ["O", 0.4677, 0.4631, 0.8999], ["La", 0.1, 0.104, 0.6938], ["O", 0.0897, 0.9956, 0.7547], ["O", 0.5619, 0.9799, 0.7356], ["O", 0.5005, 0.014, 0.965], ["La", 0.6486, 0.1091, 0.7774], ["O", 0.6359, 0.1322, 0.8725], ["O", 0.0031, 0.008, 0.967], ["La", 0.3486, 0.5496, 0.8678], ["Zn", 0.3213, 0.5253, 0.7901], ["Zn", 0.3056, 0.4941, 0.6315], ["O", 0.0655, 0.9869, 0.9138], ["Zn", 0.1592, 0.6573, 0.6312], ["La", 0.1835, 0.6715, 0.7486], ["Zn", 0.2048, 0.7883, 0.6771], ["N", 0.0131, 0.5004, 0.9636], ["O", 0.6694, 0.8455, 0.6113], ["O", 0.5833, 0.7334, 0.6638], ["La", 0.7543, 0.6377, 0.857], ["Zn", 0.4415, 0.284, 0.8775], ["Zn", 0.8721, 0.982, 0.7478], ["Zn", 0.0308, 0.8646, 0.9455], ["La", 0.9483, 0.133, 0.8149], ["O", 0.4998, 0.5072, 0.6117], ["Zn", 0.4895, 0.8306, 0.6393], ["Zn", 0.6661, 0.2548, 0.8416], ["N", 0.8806, 0.8816, 0.7132], ["Zn", 0.4934, 0.3389, 0.6304], ["O", 0.1555, 0.9894, 0.6554], ["O", 0.7479, 0.7897, 0.8946], ["O", 0.8217, 0.2801, 0.8175], ["O", 0.562, 0.6797, 0.8408], ["N", 0.0846, 0.4992, 0.8702]]}, "structure_after_r2scan": {"lattice_angstrom": [[9.228, 5.328, 0.0], [-9.228, 5.328, 0.0], [0.0, 0.0, 47.498]], "sites_fractional": [["Si", 0.9953, 0.4974, 0.5785], ["Si", 0.1666, 0.8316, 0.5764], ["Si", 0.9978, 0.9988, 0.5757], ["Si", 0.1657, 0.3285, 0.5768], ["Si", 0.3324, 0.6667, 0.5792], ["Si", 0.3333, 0.1628, 0.5753], ["Si", 0.4971, 0.4999, 0.5765], ["Si", 0.6646, 0.8347, 0.5768], ["Si", 0.5006, 0.0008, 0.578], ["Si", 0.6627, 0.3327, 0.5752], ["Si", 0.8313, 0.6651, 0.5798], ["Si", 0.8302, 0.1692, 0.578], ["C", 0.1645, 0.6639, 0.5645], ["C", 0.3334, 0.997, 0.5634], ["C", 0.1661, 0.1626, 0.5629], ["C", 0.3314, 0.4999, 0.564], ["C", 0.498, 0.8332, 0.5644], ["C", 0.4965, 0.3333, 0.5629], ["C", 0.6662, 0.6669, 0.5647], ["C", 0.8315, 0.0009, 0.5637], ["C", 0.6641, 0.1662, 0.5635], ["C", 0.8312, 0.5006, 0.5642], ["C", 0.9977, 0.8303, 0.5643], ["C", 0.9989, 0.3323, 0.564], ["Si", 0.1663, 0.6656, 0.5245], ["Si", 0.3336, 0.9992, 0.5238], ["Si", 0.1667, 0.1662, 0.5236], ["Si", 0.3329, 0.5004, 0.5243], ["Si", 0.4992, 0.8332, 0.5244], ["Si", 0.4991, 0.3335, 0.5236], ["Si", 0.667, 0.6667, 0.5244], ["Si", 0.8328, 0.0006, 0.524], ["Si", 0.6663, 0.1661, 0.524], ["Si", 0.8337, 0.5009, 0.5243], ["Si", 0.9991, 0.832, 0.5243], ["Si", 0.9997, 0.3335, 0.5243], ["C", 0.1667, 0.5, 0.5108], ["C", 0.3333, 0.8333, 0.5108], ["C", 0.1667, 1.0, 0.5108], ["C", 0.3333, 0.3333, 0.5108], ["C", 0.5, 0.6667, 0.5108], ["C", 0.5, 0.1667, 0.5108], ["C", 0.6667, 0.5, 0.5108], ["C", 0.8333, 0.8333, 0.5108], ["C", 0.6667, 1.0, 0.5108], ["C", 0.8333, 0.3333, 0.5108], ["C", 0.0, 0.6667, 0.5108], ["C", 0.0, 0.1667, 0.5108], ["Si", 0.1667, 0.5, 0.4709], ["Si", 0.3333, 0.8333, 0.4709], ["Si", 0.1667, 1.0, 0.4709], ["Si", 0.3333, 0.3333, 0.4709], ["Si", 0.5, 0.6667, 0.4709], ["Si", 0.5, 0.1667, 0.4709], ["Si", 0.6667, 0.5, 0.4709], ["Si", 0.8333, 0.8333, 0.4709], ["Si", 0.6667, 1.0, 0.4709], ["Si", 0.8333, 0.3333, 0.4709], ["Si", 0.0, 0.6667, 0.4709], ["Si", 0.0, 0.1667, 0.4709], ["C", 0.1667, 0.6667, 0.4577], ["C", 0.3333, 0.0, 0.4577], ["C", 0.1667, 0.1667, 0.4577], ["C", 0.3333, 0.5, 0.4577], ["C", 0.5, 0.8333, 0.4577], ["C", 0.5, 0.3333, 0.4577], ["C", 0.6667, 0.6667, 0.4577], ["C", 0.8333, 0.0, 0.4577], ["C", 0.6667, 0.1667, 0.4577], ["C", 0.8333, 0.5, 0.4577], ["C", 0.0, 0.8333, 0.4577], ["C", 0.0, 0.3333, 0.4577], ["Si", 0.1667, 0.6667, 0.4179], ["Si", 0.3333, 0.0, 0.4179], ["Si", 0.1667, 0.1667, 0.4179], ["Si", 0.3333, 0.5, 0.4179], ["Si", 0.5, 0.8333, 0.4179], ["Si", 0.5, 0.3333, 0.4179], ["Si", 0.6667, 0.6667, 0.4179], ["Si", 0.8333, 0.0, 0.4179], ["Si", 0.6667, 0.1667, 0.4179], ["Si", 0.8333, 0.5, 0.4179], ["Si", 0.0, 0.8333, 0.4179], ["Si", 0.0, 0.3333, 0.4179], ["C", 1.0, 0.5, 0.4048], ["C", 0.1667, 0.8333, 0.4048], ["C", 0.0, 0.0, 0.4048], ["C", 0.1667, 0.3333, 0.4048], ["C", 0.3333, 0.6667, 0.4048], ["C", 0.3333, 0.1667, 0.4048], ["C", 0.5, 0.5, 0.4048], ["C", 0.6667, 0.8333, 0.4048], ["C", 0.5, 1.0, 0.4048], ["C", 0.6667, 0.3333, 0.4048], ["C", 0.8333, 0.6667, 0.4048], ["C", 0.8333, 0.1667, 0.4048], ["Si", 1.0, 0.5, 0.3649], ["Si", 0.1667, 0.8333, 0.3649], ["Si", 0.0, 0.0, 0.3649], ["Si", 0.1667, 0.3333, 0.3649], ["Si", 0.3333, 0.6667, 0.3649], ["Si", 0.3333, 0.1667, 0.3649], ["Si", 0.5, 0.5, 0.3649], ["Si", 0.6667, 0.8333, 0.3649], ["Si", 0.5, 1.0, 0.3649], ["Si", 0.6667, 0.3333, 0.3649], ["Si", 0.8333, 0.6667, 0.3649], ["Si", 0.8333, 0.1667, 0.3649], ["C", 0.1667, 0.6667, 0.3516], ["C", 0.3333, 0.0, 0.3516], ["C", 0.1667, 0.1667, 0.3516], ["C", 0.3333, 0.5, 0.3516], ["C", 0.5, 0.8333, 0.3516], ["C", 0.5, 0.3333, 0.3516], ["C", 0.6667, 0.6667, 0.3516], ["C", 0.8333, 0.0, 0.3516], ["C", 0.6667, 0.1667, 0.3516], ["C", 0.8333, 0.5, 0.3516], ["C", 0.0, 0.8333, 0.3516], ["C", 0.0, 0.3333, 0.3516], ["H", 0.1667, 0.6667, 0.3291], ["H", 0.3333, 0.0, 0.3291], ["H", 0.1667, 0.1667, 0.3291], ["H", 0.3333, 0.5, 0.3291], ["H", 0.5, 0.8333, 0.3291], ["H", 0.5, 0.3333, 0.3291], ["H", 0.6667, 0.6667, 0.3291], ["H", 0.8333, 0.0, 0.3291], ["H", 0.6667, 0.1667, 0.3291], ["H", 0.8333, 0.5, 0.3291], ["H", 0.0, 0.8333, 0.3291], ["H", 0.0, 0.3333, 0.3291], ["Si", 0.0042, 0.5017, 0.9998], ["Si", 0.1713, 0.8371, 0.999], ["Si", 0.9991, 0.0008, 0.0006], ["Si", 0.1668, 0.3339, 0.0078], ["Si", 0.3403, 0.6717, 0.9994], ["Si", 0.3364, 0.1677, 0.0003], ["Si", 0.4957, 0.4933, 0.9985], ["Si", 0.6708, 0.831, 0.9989], ["Si", 0.5022, 0.0045, 0.9997], ["Si", 0.6681, 0.3353, 0.999], ["Si", 0.8377, 0.6685, 0.9994], ["Si", 0.8283, 0.162, 0.9978], ["C", 0.1712, 0.669, 0.0127], ["C", 0.335, 0.0012, 0.0135], ["C", 0.1681, 0.1674, 0.0137], ["C", 0.3345, 0.5023, 0.0132], ["C", 0.5051, 0.8363, 0.0125], ["C", 0.5012, 0.3333, 0.0133], ["C", 0.6663, 0.6626, 0.0121], ["C", 0.8328, 0.9991, 0.0132], ["C", 0.6676, 0.1688, 0.0129], ["C", 0.8368, 0.5015, 0.0127], ["C", 0.0029, 0.835, 0.013], ["C", 0.9979, 0.3315, 0.0131], ["Si", 0.1675, 0.6677, 0.0526], ["Si", 0.334, 0.0001, 0.0529], ["Si", 0.1668, 0.1662, 0.0539], ["Si", 0.334, 0.5011, 0.0537], ["Si", 0.5011, 0.8344, 0.0525], ["Si", 0.501, 0.3333, 0.0527], ["Si", 0.6669, 0.6655, 0.0522], ["Si", 0.8321, 0.9993, 0.0526], ["Si", 0.6665, 0.1666, 0.0525], ["Si", 0.8338, 0.5005, 0.0525], ["Si", 0.0001, 0.833, 0.0527], ["Si", 0.9986, 0.3326, 0.0536], ["C", 0.1667, 0.5, 0.0661], ["C", 0.3333, 0.8333, 0.0661], ["C", 0.1667, 1.0, 0.0661], ["C", 0.3333, 0.3333, 0.0661], ["C", 0.5, 0.6667, 0.0661], ["C", 0.5, 0.1667, 0.0661], ["C", 0.6667, 0.5, 0.0661], ["C", 0.8333, 0.8333, 0.0661], ["C", 0.6667, 1.0, 0.0661], ["C", 0.8333, 0.3333, 0.0661], ["C", 0.0, 0.6667, 0.0661], ["C", 0.0, 0.1667, 0.0661], ["Si", 0.1667, 0.5, 0.106], ["Si", 0.3333, 0.8333, 0.106], ["Si", 0.1667, 1.0, 0.106], ["Si", 0.3333, 0.3333, 0.106], ["Si", 0.5, 0.6667, 0.106], ["Si", 0.5, 0.1667, 0.106], ["Si", 0.6667, 0.5, 0.106], ["Si", 0.8333, 0.8333, 0.106], ["Si", 0.6667, 1.0, 0.106], ["Si", 0.8333, 0.3333, 0.106], ["Si", 0.0, 0.6667, 0.106], ["Si", 0.0, 0.1667, 0.106], ["C", 0.1667, 0.6667, 0.1193], ["C", 0.3333, 0.0, 0.1193], ["C", 0.1667, 0.1667, 0.1193], ["C", 0.3333, 0.5, 0.1193], ["C", 0.5, 0.8333, 0.1193], ["C", 0.5, 0.3333, 0.1193], ["C", 0.6667, 0.6667, 0.1193], ["C", 0.8333, 0.0, 0.1193], ["C", 0.6667, 0.1667, 0.1193], ["C", 0.8333, 0.5, 0.1193], ["C", 0.0, 0.8333, 0.1193], ["C", 0.0, 0.3333, 0.1193], ["Si", 0.1667, 0.6667, 0.159], ["Si", 0.3333, 0.0, 0.159], ["Si", 0.1667, 0.1667, 0.159], ["Si", 0.3333, 0.5, 0.159], ["Si", 0.5, 0.8333, 0.159], ["Si", 0.5, 0.3333, 0.159], ["Si", 0.6667, 0.6667, 0.159], ["Si", 0.8333, 0.0, 0.159], ["Si", 0.6667, 0.1667, 0.159], ["Si", 0.8333, 0.5, 0.159], ["Si", 0.0, 0.8333, 0.159], ["Si", 0.0, 0.3333, 0.159], ["C", 1.0, 0.5, 0.1722], ["C", 0.1667, 0.8333, 0.1722], ["C", 0.0, 0.0, 0.1722], ["C", 0.1667, 0.3333, 0.1722], ["C", 0.3333, 0.6667, 0.1722], ["C", 0.3333, 0.1667, 0.1722], ["C", 0.5, 0.5, 0.1722], ["C", 0.6667, 0.8333, 0.1722], ["C", 0.5, 1.0, 0.1722], ["C", 0.6667, 0.3333, 0.1722], ["C", 0.8333, 0.6667, 0.1722], ["C", 0.8333, 0.1667, 0.1722], ["Si", 1.0, 0.5, 0.212], ["Si", 0.1667, 0.8333, 0.212], ["Si", 0.0, 0.0, 0.212], ["Si", 0.1667, 0.3333, 0.212], ["Si", 0.3333, 0.6667, 0.212], ["Si", 0.3333, 0.1667, 0.212], ["Si", 0.5, 0.5, 0.212], ["Si", 0.6667, 0.8333, 0.212], ["Si", 0.5, 1.0, 0.212], ["Si", 0.6667, 0.3333, 0.212], ["Si", 0.8333, 0.6667, 0.212], ["Si", 0.8333, 0.1667, 0.212], ["C", 0.1667, 0.6667, 0.2253], ["C", 0.3333, 0.0, 0.2253], ["C", 0.1667, 0.1667, 0.2253], ["C", 0.3333, 0.5, 0.2253], ["C", 0.5, 0.8333, 0.2253], ["C", 0.5, 0.3333, 0.2253], ["C", 0.6667, 0.6667, 0.2253], ["C", 0.8333, 0.0, 0.2253], ["C", 0.6667, 0.1667, 0.2253], ["C", 0.8333, 0.5, 0.2253], ["C", 0.0, 0.8333, 0.2253], ["C", 0.0, 0.3333, 0.2253], ["H", 0.1667, 0.6667, 0.2478], ["H", 0.3333, 0.0, 0.2478], ["H", 0.1667, 0.1667, 0.2478], ["H", 0.3333, 0.5, 0.2478], ["H", 0.5, 0.8333, 0.2478], ["H", 0.5, 0.3333, 0.2478], ["H", 0.6667, 0.6667, 0.2478], ["H", 0.8333, 0.0, 0.2478], ["H", 0.6667, 0.1667, 0.2478], ["H", 0.8333, 0.5, 0.2478], ["H", 0.0, 0.8333, 0.2478], ["H", 0.0, 0.3333, 0.2478], ["Zn", 0.6023, 0.4029, 0.7989], ["O", 0.6277, 0.3006, 0.7664], ["O", 0.6502, 0.3317, 0.6094], ["Zn", 0.3594, 0.0882, 0.8227], ["O", 0.3886, 0.0156, 0.787], ["O", 0.4051, 0.3815, 0.7869], ["Zn", 0.0087, 0.3261, 0.6296], ["O", 0.5027, 0.0059, 0.6131], ["O", 0.7969, 0.5449, 0.8136], ["Zn", 0.8324, 0.0098, 0.6291], ["O", 0.0627, 0.2646, 0.9186], ["O", 0.9157, 0.0882, 0.8657], ["Zn", 0.5269, 0.7731, 0.7486], ["Zn", 0.0015, 0.835, 0.6318], ["Zn", 0.6811, 0.1921, 0.6357], ["Zn", 0.3321, 0.0073, 0.9432], ["O", 0.0008, 0.7038, 0.8669], ["N", 0.8291, 0.6652, 0.6175], ["N", 0.7005, 0.3327, 0.6654], ["La", 0.6468, 0.1931, 0.9228], ["La", 0.6558, 0.9059, 0.8656], ["Zn", 0.0197, 0.8225, 0.7251], ["Zn", 0.3291, 0.9897, 0.6355], ["O", 0.6057, 0.5006, 0.7141], ["O", 0.1642, 0.0862, 0.8163], ["O", 0.6724, 0.3474, 0.9649], ["Zn", 0.6603, 0.6713, 0.6321], ["O", 0.2129, 0.4129, 0.8267], ["O", 0.1695, 0.8322, 0.6114], ["O", 0.4673, 0.4766, 0.965], ["O", 0.1168, 0.7053, 0.7943], ["O", 0.1592, 0.3983, 0.6661], ["N", 0.9833, 0.4888, 0.6151], ["La", 0.749, 0.3976, 0.7242], ["O", 0.4372, 0.1622, 0.7151], ["O", 0.9955, 0.4287, 0.7193], ["N", 0.3331, 0.6674, 0.6157], ["Zn", 0.5207, 0.8504, 0.9467], ["O", 0.3793, 0.7698, 0.8812], ["La", 0.862, 0.0063, 0.9279], ["Zn", 0.4149, 0.9775, 0.8803], ["N", 0.7006, 0.7773, 0.7668], ["Zn", 0.0747, 0.4991, 0.6831], ["N", 0.1807, 0.8401, 0.9624], ["N", 0.8263, 0.1596, 0.9623], ["O", 0.3996, 0.9139, 0.6669], ["O", 0.2925, 0.9091, 0.8445], ["La", 0.2684, 0.2452, 0.9255], ["O", 0.683, 0.9641, 0.8153], ["Zn", 0.933, 0.5001, 0.889], ["La", 0.9412, 0.7748, 0.7911], ["La", 0.3897, 0.4848, 0.6985], ["N", 0.3973, 0.111, 0.907], ["Zn", 0.6041, 0.7593, 0.8041], ["N", 0.1674, 0.3124, 0.6123], ["O", 0.6278, 0.9611, 0.9155], ["Zn", 0.8565, 0.5017, 0.9452], ["Zn", 0.4291, 0.9759, 0.709], ["O", 0.3544, 0.6801, 0.9645], ["O", 0.9951, 0.9963, 0.6103], ["N", 0.7678, 0.468, 0.9081], ["Zn", 0.0391, 0.2825, 0.8772], ["Zn", 0.3032, 0.2908, 0.8257], ["O", 0.2336, 0.2453, 0.8717], ["Zn", 0.7212, 0.6682, 0.7362], ["La", 0.6439, 0.5974, 0.9307], ["O", 0.8616, 0.0239, 0.668], ["Zn", 0.1847, 0.7125, 0.8694], ["La", 0.3221, 0.1671, 0.7579], ["Zn", 0.5099, 0.2609, 0.6809], ["La", 0.0107, 0.4823, 0.8188], ["Zn", 0.7303, 0.8364, 0.6847], ["O", 0.8506, 0.6744, 0.9643], ["O", 0.4022, 0.718, 0.7883], ["O", 0.8758, 0.85, 0.8326], ["O", 0.3608, 0.6374, 0.7267], ["O", 0.6731, 0.8211, 0.9643], ["N", 0.507, 0.2868, 0.8369], ["Zn", 0.0496, 0.303, 0.7445], ["Zn", 0.1792, 0.6698, 0.9509], ["O", 0.3667, 0.3014, 0.6625], ["O", 0.3404, 0.1558, 0.6101], ["O", 0.1128, 0.4401, 0.7756], ["O", 0.9029, 0.6327, 0.7445], ["O", 0.8888, 0.1352, 0.7632], ["Zn", 0.815, 0.4835, 0.6353], ["Zn", 0.1828, 0.1607, 0.6308], ["Zn", 0.3176, 0.8271, 0.8066], ["O", 0.3271, 0.1625, 0.9665], ["O", 0.2029, 0.8384, 0.7147], ["O", 0.1995, 0.2747, 0.7255], ["La", 0.0767, 0.9646, 0.8651], ["N", 0.825, 0.1717, 0.6142], ["Zn", 0.9926, 0.3265, 0.9482], ["O", 0.4689, 0.4485, 0.8986], ["La", 0.0751, 0.0979, 0.6914], ["O", 0.0708, 0.9723, 0.7557], ["O", 0.5546, 0.9587, 0.7351], ["O", 0.4991, 0.0079, 0.965], ["La", 0.6381, 0.0886, 0.7769], ["O", 0.6269, 0.1145, 0.872], ["O", 0.0047, 0.006, 0.9668], ["La", 0.3425, 0.5309, 0.8678], ["Zn", 0.3124, 0.5013, 0.7899], ["Zn", 0.3043, 0.4866, 0.6314], ["O", 0.0658, 0.9806, 0.9137], ["Zn", 0.1539, 0.6493, 0.6316], ["La", 0.1672, 0.6449, 0.7483], ["Zn", 0.2004, 0.7648, 0.6782], ["N", 0.0157, 0.4982, 0.9635], ["O", 0.665, 0.8394, 0.6117], ["O", 0.5643, 0.7092, 0.6636], ["La", 0.742, 0.613, 0.8577], ["Zn", 0.4396, 0.2666, 0.8762], ["Zn", 0.8634, 0.9594, 0.748], ["Zn", 0.0289, 0.8582, 0.9456], ["La", 0.9383, 0.1073, 0.8142], ["O", 0.4964, 0.5005, 0.6117], ["Zn", 0.4829, 0.8228, 0.6389], ["Zn", 0.6612, 0.2358, 0.8407], ["N", 0.8656, 0.8616, 0.7129], ["Zn", 0.4957, 0.3348, 0.6306], ["O", 0.1476, 0.9903, 0.6555], ["O", 0.7444, 0.7764, 0.8955], ["O", 0.8154, 0.2578, 0.8168], ["O", 0.5539, 0.6614, 0.841], ["N", 0.0796, 0.4823, 0.871]]}, "definitions": "The barrier for holes is the channel's valence edge less the insulator's, and that for electrons is the insulator's conduction edge less the channel's. By our own rule, the glass's valence edge passes over one filled level for every 20 anions, which in oxides usually puts it 0.2 to 0.7 eV under the highest, and with nitrogen can put it further. Its conduction edge passes over up to as many empty levels that are spread over fewer than ten atoms.", "run_times": ["r²SCAN and HSE06 on the channel's crystal (8 atoms): 8 s on 16 vCPUs (Intel Xeon).", "melt, quench and vibrations of the glass with PET-MAD, 6 runs (123 atoms): 1,294 to 2,253 s each on 4 vCPUs (Intel Xeon).", "r²SCAN relaxation of the glass in the DFT code, 6 runs (123 atoms): 204 to 698 s each on 16 vCPUs (AMD EPYC, Intel Xeon).", "levels of the glass in the DFT code, once with HSE06 and twice with dielectric-dependent PBE0, 6 runs (123 atoms): 551 to 966 s each on 16 vCPUs (AMD EPYC, Intel Xeon).", "melt and quench of the insulator on the channel with PET-MAD, 10 runs (295 atoms): 627 to 1,708 s each on 16 vCPUs (AMD EPYC, Intel Xeon).", "r²SCAN relaxation of the stack in the DFT code, 10 runs (391 atoms): 242 to 934 s each on 16 vCPUs (AMD EPYC, Intel Xeon)."]}